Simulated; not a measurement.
{"formula": "AgPdBrF2", "space_group": "Cmcm", "property": "relaxed structure and formation energy", "method": {"name": "r²SCAN", "program": "dft", "known_error": "On oxides and halides in our tests, it missed measured formation enthalpies by 0.07 eV per atom and volumes by 1% on average. Its competing phases and elements may have used any of our builds. Put on one zero, their energies agreed within 0.13 meV per atom in nine of ten, but about one magnetic run in fifty ended in another state."}, "notes": ["The hull is built from a list of measured and predicted phases of these elements, in the same method. Most of those were relaxed by a learned potential and then loosely by DFT, which in a few left the potential's cell as it was.", "In our tests the cohesive energies of 22 transition metals missed by 0.4 eV per atom on average, and a compound carries its elements' errors in proportion.", "The states at the Fermi level are averaged over about 0.1 eV.", "Our list of phases has no other structure of this formula, so none was compared.", "r²SCAN puts Cu's and Ag's filled d levels too high, so such a compound's gap is typically 1 to 2 eV too narrow, and can close."], "structure": {"cell": {"a": 3.829, "b": 11.943, "c": 7.275}, "sites": [["Ag", "4c", 0, 0.2666, 0.25], ["Pd", "4a", 0, 0, 0], ["Br", "4c", 0, 0.5234, 0.25], ["F", "8f", 0, 0.165, 0.5446]], "relaxed_in": "r²SCAN", "before_relaxation": {"source": "a calculated one from the Alexandria database", "space_group": "Cmcm", "cell": {"a": 3.909, "b": 12.739, "c": 7.253}, "sites": [["Ag", "4c", 0, 0.2757, 0.25], ["Pd", "4a", 0, 0, 0], ["Br", "4c", 0, 0.503, 0.25], ["F", "8f", 0, 0.1599, 0.5163]]}}, "values": {"formation_energy_eV_per_atom": -0.983, "energy_above_hull_meV_per_atom": 48, "cohesive_energy_eV_per_atom": 2.99, "band_gap_eV": 0.0, "states_at_fermi_level_per_eV_per_atom": 0.23, "unenhanced_sommerfeld_coefficient_mJ_per_K2_per_mol_of_atoms": 0.55, "density_g_per_cm3": 6.63, "volume_Å3_per_atom": 16.63, "magnetic_order": "none", "dimensions_of_bonding": 3, "is_polar": false, "nearest_neighbours_Å": {"Pd–F": 2.0, "Ag–F": 2.46, "Pd–Br": 2.66}, "neighbours": {"Ag": "6 F (2 at 2.46 and 4 at 2.56 Å) and 3 Br (1 at 3.07 and 2 at 3.48 Å)", "Pd": "2 F at 2.00 Å (180° apart) and 4 Br at 2.66 Å [PdF₂Br₄ octahedron]", "Br": "4 Pd at 2.66 Å and 3 Ag (1 at 3.07 and 2 at 3.48 Å)", "F": "1 Pd at 2.00 Å and 3 Ag (1 at 2.46 and 2 at 2.56 Å)"}, "shortest_distances_of_other_pairs_Å": {"Pd–Pd": 3.64, "Ag–Pd": 3.67, "Ag–Ag": 3.83}, "lowest_mixture_of_other_formulas": [{"formula": "Ag2PdF4", "space_group": "P2_1/c", "share_of_atoms": 0.7, "formation_energy_eV_per_atom": -1.288, "structure_is_by_analogy": true}, {"formula": "PdBr2", "space_group": "P2_1/c", "share_of_atoms": 0.3, "formation_energy_eV_per_atom": -0.43, "structure_is_by_analogy": true}], "energy_above_that_mixture_meV_per_atom": 48}, "notes_on_the_results": {"notes": ["DFT reaches this structure both by itself and after a learned potential has taken the relaxation's first steps. No distortion of lower symmetry was looked for, except any that an order of spins or orbitals brings, so the crystal may be unstable against one.", "Through its 3 Br and 6 F, Ag shares faces with 2 Ag and 2 Pd, edges with 4 Ag and 4 Pd, and corners with 4 Ag and 4 Pd. Through its 4 Br and 2 F, Pd shares faces with 2 Ag, edges with 4 Ag and 4 Pd, and corners with 4 Ag and 4 Pd (Pd–Br–Pd 168°).", "The formation energy is relative to fcc Ag, fcc Pd (ferromagnetic in r²SCAN, unlike the real metal; the moments lower that metal by about 10 meV per Pd atom), solid Br₂ and F₂ molecules.", "No lower state came from starting with parallel or opposed spins.", "It has no gap, as the valence and conduction bands overlap, by at least 0.30 eV."]}, "run_times": {"relaxation_and_ground_state": ["The learned potential PET-MAD, first guess at the structure, which DFT may not use (10 atoms): 11 s on 4 vCPUs (AMD EPYC).", "r²SCAN single point, 11 runs (10 atoms): from 9 s (162 k-points, light settings) to 42 s (162 k-points, spin-polarised, light settings) on 4 vCPUs (Intel Xeon), summing to 3.8 min.", "r²SCAN single point, 7 runs (20 atoms, 96 k-points, spin-polarised, light settings): 10 to 20 s each on 16 vCPUs, summing to 1.7 min.", "r²SCAN relaxation (10 atoms, 240 k-points, 6 steps): 13 s on 16 vCPUs (Intel Xeon).", "r²SCAN relaxation, 2 runs (10 atoms): 13 s (96 k-points, 3 steps) and 17 s (48 k-points, 6 steps) on 4 vCPUs (Intel Xeon).", "r²SCAN single point with band energies, 2 runs (10 atoms, 300 k-points): 13 s (bands at 244 k-points) and 29 s (bands at 773 k-points) on 16 vCPUs (Intel Xeon).", "r²SCAN single point with band energies, 2 runs (10 atoms, 300 k-points): 21 s (bands at 40 k-points) and 23 s (bands at 60 k-points) on 4 vCPUs (Intel Xeon).", "Together these used 63 vCPU-minutes."]}}